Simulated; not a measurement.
{"formula": "Ti3Te", "space_group": "P2_1/m", "property": "orbital make-up of the electronic states", "method": {"name": "r²SCAN, with Löwdin's projections of the states", "program": "our DFT code", "known_error": "In our tests on 61 crystals, our DFT code and VASP agreed within 0.05 eV on a centre and 1 point on a share nine times in ten, but another choice of orbitals often changes a share by 10 to 60% of itself, and typically moves a centre by 0.1 eV, or by 0.3 for an early metal's d and 0.7 for a metal's p."}, "notes": ["Our DFT code projects the states on free atoms' orbitals, made orthogonal by Löwdin's method, and our own script averages over energy, so counts and shares are approximate.", "A shell's centre is the mean energy of the middle 80% of its filled states, over all its element's atoms, and its marks are the means around their 10% and 90% points. Its count includes its share of the bonds, so a formally empty shell has one too.", "Energies are from the Fermi level, and states are counted down to −17 eV. A shell may have gaps between its marks, so its centre is a mean and needn't be a level. Weight in a distant band can pull a mark far out, and the centre too.", "Densities of states are of both spins, and are converged to about 5%, except beside narrow peaks and in dips. Those at the Fermi level are averaged over about 0.1 eV, so beside a steep edge they take in its tail.", "The rest of the states lies in shells that aren't named, such as most elements' outer s, or in no orbital, as between the atoms. Most metals' empty p shells aren't projected on, so their neighbours' counts and shares take in part of that weight.", "These states are calculated without spin–orbit coupling, which would split Te 5p."], "caution": "The crystal's structure or ground state is in some doubt; see the notes after the results.", "structure": {"cell": {"a": 6.202, "b": 3.605, "c": 7.113, "beta": 109.85}, "sites": [["Ti", "2e", 0.0632, 0.25, 0.3805], ["Ti", "2e", 0.2975, 0.25, 0.8815], ["Ti", "2e", 0.6024, 0.25, 0.3852], ["Te", "2e", 0.7411, 0.25, 0.825]], "relaxed_in": "r²SCAN", "starting_structure": "a calculated one from the Alexandria database"}, "values": {"filled_shells": {"Ti 3d": {"electrons_per_atom": 3.0, "centre_eV": -1.32, "lower_mark_eV": -4.0, "upper_mark_eV": -0.3}, "Te 5s": {"electrons_per_atom": 1.7, "centre_eV": -13.05, "lower_mark_eV": -13.8, "upper_mark_eV": -10.1}, "Te 5p": {"electrons_per_atom": 4.4, "centre_eV": -4.94, "lower_mark_eV": -6.5, "upper_mark_eV": -2.6}}, "states_at_the_fermi_level_per_eV_per_atom": 0.63, "mean_states_per_eV_per_atom_in_ranges_from_the_fermi_level": {"−1.5 to 0 eV": 1.13, "−0.3 to 0 eV": 0.7, "0 to 0.3 eV": 0.86, "0 to 1.5 eV": 1.05}, "shares_at_the_fermi_level_percent": {"Ti 3d": 89, "Te 5p": 2, "the rest": 8}, "states_at_the_fermi_level_per_eV_per_atom_of_its_element": {"Ti 3d": 0.75, "Te 5s": 0.01, "Te 5p": 0.055}}, "ground_state": {"method": "r²SCAN", "program": "our DFT code", "energy_above_hull_meV_per_atom": 67, "magnetic_order": "antiferromagnetic"}, "notes_on_the_results": {"notes": ["Within 1.5 eV of the Fermi level the density of states, per eV and atom and averaged over about 0.1 eV, is highest (1.80) at the upper end of that range. Within 1.5 eV of the Fermi level it is lowest (0.62) at −0.05 eV.", "The remaining notes are on the crystal's structure and ground state.", "Another structure of this formula, one built by analogy with a form of Zr₃Te, in space group I-4, lies 43 meV per atom below the crystal.", "Only some starts reach its moments, and DFT often gives such a metal moments that the real one lacks, so this one's may not be real."]}, "run_times": {"this_property": ["Our DFT code, r²SCAN single point with density of states (8 atoms, 360 k-points, 1,980-point k-mesh for the density of states, spin-polarised): 3.0 min on 16 vCPUs (AMD EPYC)."]}}